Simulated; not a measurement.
{"material": "amorphous SiO₂/largely crystalline HfO₂ with an oxide layer of Sn, at 10.9×10¹⁴ cations/cm²", "family": "thinner and thicker dipole layers between amorphous silica and largely crystalline hafnia", "design": {"dopant": "Sn", "codopant": null, "share": 50, "cations": 12}, "added_cations_1e14_per_cm2": {"Sn": 10.88}, "method": "Learned potentials made this structure. NEP89 quenched the two films, and PET-MAD relaxed them, and then, with every mass set to 25 u, melted the middle of the stack at 5000 K, held it at 3200 K for 4.5 ps, cooled it to 1400 K in 9 ps and then to 100 K, and relaxed it. r²SCAN at 500 eV (PAW, Γ point, dipole correction) then relaxed it for up to 12 steps, towards 0.12 eV/Å. Atoms tagged 0 stayed where the potentials put them, and those tagged 2 moved as one body. The undoped stacks' and crystalline oxides' values were calculated beforehand in the DFT code, with the same PAW files. A threshold shift is the vacuum step of a blank, which is the same stack with a layer of HfO₂, less this stack's. The blank's layer has as many cations as this one. What HSE06 adds to the blank is taken from a blank with eight. No cell was tested for whether bonds still join the silica to the hafnia.", "check_against_measurements": "At this dose the method failed its check. With La, Al and Y, mean shifts from the blank were 0.37 V off, where predicting no shift gives 0.29, though the three came out in the measured order. From the stack with no layer, which wasn't the check's zero, they were 0.20 V off. The measured values were interpolated or scaled from other doses, and the other elements and quantities are unchecked at this one. No measured shift was compared for Sn.", "limits": "There is no silicon channel, gate metal or fixed charge, and the layer was put at the interface by hand. The potentials have no explicit long-range electrostatics. PET-MAD's energies favour large dipoles more than r²SCAN's do, so it probably exaggerates differences between layers. The slab's free faces can set its gap. The melt's height is fixed by an assumed volume for each oxide, which the added thickness mostly repeats.", "note": "This is one small glass. Its step scatters from glass to glass by 0.6 to 1.2 V, depending on the layer, so only the mean of many is a prediction. A state's shares are as the DFT code divides it among the atoms, and another division would give other shares.", "zero_of_the_shifts": "The blank only adds HfO₂ to HfO₂, which should shift nothing, yet its vacuum step lies 0.41 ± 0.05 V from that of the stack with no layer, for an unknown cause. So the zero of these shifts is unsure by about that much, and those from the blank were mostly more negative than the measured ones.", "threshold_shift_of_all_cells_V": {"mean": 0.073, "standard_error": 0.07, "cells": 122, "mean_from_the_stack_with_no_layer": 0.473}, "r2SCAN": {"vacuum_step_hafnia_less_silica_eV": -0.498, "slab_gap_eV": 1.462, "highest_filled_state_shares": {"O": 0.95, "Si": 0.0, "Hf": 0.05, "Sn": 0.0}, "lowest_empty_state_shares": {"O": 0.58, "Si": 0.02, "Hf": 0.02, "Sn": 0.38}, "threshold_shift_V": -0.644, "largest_force_left_eV_per_angstrom": 0.088, "dopants": {"Sn": {"effective_coordination_number": 5.08, "oxygen_bond_angstrom": 2.043, "share_of_its_oxygens_on_Si": 0.24, "share_of_its_oxygens_on_Hf": 0.54}}, "Si_O_Si_bridges": 43, "oxygens_on_one_Si": 10, "O_O_bonds": 0}, "structure_from_the_learned_potentials": {"cell_angstrom": [10.5, 10.5, 31.0], "elements": "O O O O O O Si O Si Si Si O O O O O Si Si Si O O O O O O Si Si Si O O O Si O O O O Si O O O O Si O O O O Si Si O O Si Si O O Si O O O O O Si Si Si Si O O O Si O O O Si O O Hf O O Hf O Hf O O O Hf O Hf O O O O Hf O Hf Hf Hf Hf O O O O O O Hf O O O Hf O Hf O O O O Hf O O Hf Hf O O O Hf O O Hf O Hf O O O Hf Hf O O O Hf Hf O O O O Hf O O O O O O O Sn Sn O Sn Sn O Sn O O Sn O O O O O Sn Sn O O O Sn O Sn O O O O Sn O O Sn", "tags": "101110011011010001010010011000100001011110010000100011110011111001010101211122122221221112212111211211222111121122221212211221122111221221112221111111111111111111111111111111111111", "positions_angstrom": [[8.091, 2.601, 10.072], [5.072, 6.774, 6.591], [5.82, 5.857, 9.948], [8.213, 4.591, 11.943], [1.668, 8.128, 11.868], [7.881, 7.636, 6.254], [1.552, 8.604, 6.596], [6.053, 8.479, 10.808], [4.248, 5.514, 9.873], [4.148, 9.952, 6.429], [7.833, 2.067, 14.298], [3.562, 6.745, 10.66], [2.979, 3.093, 6.498], [3.857, 2.108, 12.528], [3.766, 5.393, 8.321], [9.77, 1.144, 8.686], [4.413, 2.364, 6.73], [6.81, 9.821, 11.345], [8.202, 1.289, 9.089], [3.916, 4.164, 10.736], [1.189, 4.68, 8.08], [5.832, 3.13, 6.422], [2.719, 10.274, 12.433], [2.469, 7.542, 7.461], [9.342, 5.638, 5.533], [2.019, 6.746, 11.157], [4.05, 0.6, 11.929], [9.357, 4.074, 5.979], [6.7, 7.83, 8.445], [0.802, 9.751, 7.46], [1.188, 6.694, 9.788], [0.252, 5.694, 8.941], [4.373, 0.968, 5.881], [9.897, 6.681, 7.94], [2.63, 5.498, 5.998], [8.096, 6.884, 10.449], [3.447, 0.871, 8.883], [8.122, 2.064, 12.71], [0.884, 10.024, 10.168], [6.074, 3.187, 11.682], [9.692, 6.763, 12.409], [7.42, 2.819, 6.701], [1.883, 1.278, 8.699], [4.435, 4.448, 13.43], [0.444, 3.66, 5.891], [4.423, 2.023, 8.318], [1.805, 4.212, 6.623], [0.62, 0.262, 8.699], [7.891, 9.415, 12.437], [3.784, 10.035, 8.021], [9.432, 7.019, 6.4], [6.34, 7.835, 6.868], [5.575, 0.112, 12.133], [9.868, 5.041, 10.122], [6.638, 7.259, 9.932], [6.57, 4.401, 17.127], [8.34, 2.939, 5.293], [7.462, 1.465, 7.635], [8.456, 8.153, 15.061], [3.84, 0.601, 10.367], [4.57, 3.502, 12.064], [9.008, 5.839, 11.272], [9.91, 2.223, 16.454], [3.541, 6.37, 7.046], [8.438, 3.956, 7.377], [7.48, 0.119, 10.025], [2.795, 9.296, 5.723], [7.677, 3.116, 11.547], [5.598, 9.187, 6.303], [0.091, 9.992, 12.689], [0.24, 7.899, 5.857], [1.31, 9.681, 11.702], [7.802, 3.081, 23.688], [6.538, 1.512, 17.997], [3.109, 6.574, 21.005], [5.107, 6.469, 20.318], [7.802, 10.082, 23.689], [3.963, 1.327, 24.186], [3.257, 7.176, 14.201], [1.298, 6.576, 25.281], [7.846, 1.329, 25.646], [10.33, 6.578, 23.887], [10.329, 3.078, 23.889], [10.242, 7.469, 16.353], [2.593, 4.827, 25.657], [1.298, 3.076, 25.281], [6.822, 4.152, 19.643], [8.925, 2.75, 19.931], [9.073, 1.337, 22.078], [7.845, 4.829, 25.644], [6.553, 3.076, 25.276], [1.088, 6.257, 20.818], [9.216, 4.827, 24.173], [2.864, 2.94, 21.346], [7.582, 3.283, 21.586], [7.771, 10.0, 21.52], [0.152, 1.327, 25.702], [9.152, 8.304, 21.998], [2.954, 5.182, 19.062], [5.406, 1.326, 25.707], [3.877, 1.271, 22.122], [4.097, 10.001, 20.164], [1.299, 10.076, 25.282], [0.151, 4.828, 25.703], [2.552, 6.58, 23.7], [9.646, 8.759, 17.71], [7.791, 3.014, 18.329], [4.187, 0.379, 17.748], [2.69, 10.247, 21.615], [10.328, 10.076, 23.89], [1.157, 3.201, 20.058], [3.5, 5.105, 15.941], [5.076, 10.077, 23.894], [6.552, 6.576, 25.275], [2.593, 1.33, 25.658], [5.405, 8.326, 25.706], [6.385, 6.7, 21.923], [9.216, 1.327, 24.174], [9.278, 10.31, 20.041], [2.551, 3.081, 23.698], [7.803, 6.58, 23.688], [9.578, 6.483, 21.1], [1.135, 6.185, 17.339], [2.593, 8.329, 25.655], [3.965, 8.326, 24.184], [7.653, 6.763, 20.32], [8.319, 10.064, 18.258], [5.405, 4.826, 25.706], [7.845, 8.328, 25.643], [4.077, 2.48, 19.88], [10.409, 1.422, 20.517], [6.486, 5.992, 18.845], [0.151, 8.325, 25.703], [5.076, 3.076, 23.894], [5.164, 6.939, 17.462], [6.553, 10.075, 25.276], [9.216, 8.326, 24.173], [6.771, 1.003, 14.829], [6.385, 8.644, 22.055], [6.374, 4.701, 22.169], [5.077, 6.576, 23.892], [3.963, 4.826, 24.185], [2.551, 10.083, 23.699], [9.59, 5.557, 19.238], [1.788, 5.53, 12.192], [1.387, 1.378, 21.838], [2.876, 7.722, 19.228], [9.826, 5.819, 15.272], [1.715, 3.616, 14.255], [8.124, 5.16, 15.816], [2.742, 8.925, 14.865], [3.476, 4.791, 21.946], [2.52, 2.247, 15.345], [3.161, 6.537, 17.538], [7.789, 6.719, 17.221], [2.87, 9.594, 18.564], [6.634, 1.465, 21.185], [4.497, 2.453, 15.754], [9.412, 8.513, 13.334], [0.673, 8.41, 14.834], [9.309, 1.887, 14.994], [1.524, 10.415, 19.788], [4.915, 9.116, 15.24], [2.539, 8.484, 16.836], [5.43, 0.436, 16.174], [5.356, 0.967, 19.666], [9.113, 4.806, 22.03], [3.354, 8.29, 22.03], [6.824, 9.887, 19.642], [6.478, 7.855, 15.939], [9.201, 3.66, 16.916], [0.947, 4.983, 19.106], [6.405, 6.033, 14.954], [7.23, 3.568, 14.735], [2.946, 0.368, 15.125], [9.203, 1.305, 17.606], [5.314, 4.316, 15.424], [1.002, 2.143, 16.62], [6.829, 9.576, 16.906], [2.596, 5.356, 13.97]]}, "structure_after_r2SCAN": {"cell_angstrom": [10.5, 10.5, 31.0], "elements": "O O O O O O Si O Si Si Si O O O O O Si Si Si O O O O O O Si Si Si O O O Si O O O O Si O O O O Si O O O O Si Si O O Si Si O O Si O O O O O Si Si Si Si O O O Si O O O Si O O Hf O O Hf O Hf O O O Hf O Hf O O O O Hf O Hf Hf Hf Hf O O O O O O Hf O O O Hf O Hf O O O O Hf O O Hf Hf O O O Hf O O Hf O Hf O O O Hf Hf O O O Hf Hf O O O O Hf O O O O O O O Sn Sn O Sn Sn O Sn O O Sn O O O O O Sn Sn O O O Sn O Sn O O O O Sn O O Sn", "tags": "101110011011010001010010011000100001011110010000100011110011111001010101211122122221221112212111211211222111121122221212211221122111221221112221111111111111111111111111111111111111", "positions_angstrom": [[8.081, 2.634, 10.002], [5.072, 6.774, 6.591], [5.827, 5.854, 9.949], [8.189, 4.601, 11.9], [1.652, 8.11, 11.854], [7.881, 7.636, 6.254], [1.552, 8.604, 6.596], [6.073, 8.465, 10.811], [4.256, 5.508, 9.868], [4.148, 9.952, 6.429], [7.961, 2.045, 14.177], [3.562, 6.737, 10.647], [2.979, 3.093, 6.498], [3.876, 2.087, 12.502], [3.766, 5.393, 8.321], [9.77, 1.144, 8.686], [4.413, 2.364, 6.73], [6.841, 9.808, 11.334], [8.202, 1.289, 9.089], [3.934, 4.138, 10.697], [1.189, 4.68, 8.08], [5.832, 3.13, 6.422], [2.775, 10.211, 12.386], [2.469, 7.542, 7.461], [9.342, 5.638, 5.533], [2.019, 6.728, 11.148], [4.09, 0.58, 11.914], [9.357, 4.074, 5.979], [6.7, 7.83, 8.445], [0.802, 9.751, 7.46], [1.184, 6.692, 9.782], [0.252, 5.694, 8.941], [4.373, 0.968, 5.881], [9.897, 6.681, 7.94], [2.63, 5.498, 5.998], [8.12, 6.877, 10.406], [3.447, 0.871, 8.883], [8.21, 2.035, 12.581], [0.912, 9.998, 10.137], [6.091, 3.127, 11.648], [9.727, 6.757, 12.351], [7.42, 2.819, 6.701], [1.883, 1.278, 8.699], [4.484, 4.45, 13.35], [0.444, 3.66, 5.891], [4.423, 2.023, 8.318], [1.805, 4.212, 6.623], [0.62, 0.262, 8.699], [7.952, 9.397, 12.388], [3.784, 10.035, 8.021], [9.432, 7.019, 6.4], [6.34, 7.835, 6.868], [5.612, 0.1, 12.124], [9.878, 5.016, 10.107], [6.65, 7.249, 9.928], [6.688, 4.379, 16.963], [8.34, 2.939, 5.293], [7.462, 1.465, 7.635], [8.532, 8.153, 14.956], [3.873, 0.602, 10.354], [4.592, 3.474, 12.019], [9.017, 5.831, 11.241], [10.034, 2.213, 16.297], [3.541, 6.37, 7.046], [8.438, 3.956, 7.377], [7.492, 0.119, 10.015], [2.795, 9.296, 5.723], [7.69, 3.119, 11.49], [5.598, 9.187, 6.303], [0.131, 10.028, 12.645], [0.24, 7.899, 5.857], [1.344, 9.67, 11.666], [7.974, 3.086, 23.508], [6.664, 1.483, 17.861], [3.265, 6.576, 20.86], [5.267, 6.469, 20.166], [7.974, 10.087, 23.508], [4.135, 1.332, 24.005], [3.339, 7.166, 14.071], [1.47, 6.581, 25.1], [8.018, 1.334, 25.465], [10.502, 6.583, 23.706], [10.501, 3.083, 23.708], [10.301, 7.423, 16.269], [2.765, 4.832, 25.476], [1.47, 3.081, 25.1], [6.986, 4.161, 19.472], [9.082, 2.746, 19.736], [9.248, 1.333, 21.896], [8.017, 4.834, 25.463], [6.725, 3.081, 25.095], [1.248, 6.242, 20.64], [9.388, 4.832, 23.992], [3.018, 2.942, 21.181], [7.75, 3.311, 21.423], [7.942, 10.007, 21.363], [0.324, 1.332, 25.521], [9.323, 8.314, 21.805], [3.098, 5.178, 18.884], [5.578, 1.331, 25.526], [4.036, 1.267, 21.928], [4.238, 10.015, 19.982], [1.471, 10.081, 25.101], [0.323, 4.833, 25.522], [2.724, 6.585, 23.519], [9.737, 8.734, 17.599], [7.919, 2.993, 18.166], [4.269, 0.408, 17.56], [2.838, 10.25, 21.452], [10.5, 10.082, 23.709], [1.319, 3.2, 19.884], [3.63, 5.108, 15.843], [5.248, 10.082, 23.713], [6.724, 6.581, 25.094], [2.765, 1.335, 25.477], [5.577, 8.331, 25.526], [6.559, 6.714, 21.783], [9.388, 1.332, 23.993], [9.413, 10.325, 19.857], [2.723, 3.086, 23.517], [7.975, 6.586, 23.508], [9.742, 6.499, 20.915], [1.276, 6.19, 17.162], [2.765, 8.334, 25.474], [4.137, 8.332, 24.003], [7.816, 6.762, 20.147], [8.424, 10.064, 18.121], [5.577, 4.832, 25.526], [8.017, 8.333, 25.462], [4.219, 2.492, 19.693], [10.569, 1.421, 20.342], [6.63, 5.988, 18.712], [0.323, 8.331, 25.522], [5.248, 3.082, 23.713], [5.299, 6.928, 17.296], [6.725, 10.081, 25.095], [9.388, 8.332, 23.992], [6.927, 0.97, 14.735], [6.547, 8.652, 21.896], [6.535, 4.709, 21.999], [5.249, 6.581, 23.711], [4.135, 4.831, 24.004], [2.723, 10.088, 23.518], [9.756, 5.591, 19.03], [1.804, 5.505, 12.17], [1.546, 1.382, 21.664], [3.028, 7.73, 19.078], [9.931, 5.798, 15.117], [1.82, 3.58, 14.198], [8.231, 5.131, 15.656], [2.825, 8.915, 14.731], [3.637, 4.788, 21.764], [2.656, 2.216, 15.271], [3.295, 6.554, 17.399], [7.94, 6.688, 17.049], [3.013, 9.601, 18.409], [6.799, 1.489, 21.029], [4.63, 2.444, 15.618], [9.497, 8.515, 13.265], [0.749, 8.395, 14.749], [9.458, 1.887, 14.825], [1.652, 10.409, 19.611], [5.025, 9.104, 15.08], [2.686, 8.495, 16.696], [5.555, 0.399, 16.042], [5.504, 0.983, 19.552], [9.283, 4.82, 21.835], [3.52, 8.297, 21.845], [6.947, 9.883, 19.507], [6.576, 7.828, 15.793], [9.327, 3.647, 16.751], [1.099, 4.973, 18.941], [6.517, 6.015, 14.793], [7.342, 3.541, 14.585], [3.052, 0.357, 14.955], [9.3, 1.28, 17.408], [5.425, 4.31, 15.291], [1.122, 2.118, 16.521], [6.913, 9.53, 16.788], [2.635, 5.349, 13.942]]}, "run_times": ["melt and quench of 2 cells with the learned potential PET-MAD, 64 runs (180 atoms): 2,368 to 6,278 s each on 4 vCPUs (AMD EPYC, Intel Xeon).", "r²SCAN relaxation, 126 runs (180 atoms): 95 to 953 s each on 16 vCPUs (AMD EPYC, Intel Xeon).", "HSE06 single point, 4 runs (180 atoms): 495 to 912 s each on 16 vCPUs (AMD EPYC, Intel Xeon)."]}